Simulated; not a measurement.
{"what": "The passage of one Pb atom through graphene with a divacancy whose 4 rim atoms each carry one H.", "series": ["Metals through graphene with a divacancy whose 4 rim atoms each carry one H (the metal changes)", "Pb through openings in graphene (the opening changes)"], "method": "Plane-wave PAW DFT in our DFT code, with a smooth cutoff about 510 eV, Gaussian smearing of 0.05 eV, a dipole correction and a search for lower electronic states at each minimum and top. Structures, and every value that names no other method, are from r²SCAN+rVV10 on a shifted 2×2 k-mesh, at its own lattice constant. The values of HSE06+rVV10, rev-vdW-DF2, RPBE are single points at those structures, and not their own minima or saddles. HSE06's rVV10 has our DFT code's own fitted damping. RPBE has no dispersion. Each value under energies includes the change that r²SCAN+rVV10 gave on a shifted 4×4 k-mesh. The periodic cell is neutral, with one guest, and the sheet free-standing, with no substrate, metal film or field. Energies are static, with no zero-point or thermal terms, and with collinear spin and no spin–orbit coupling.", "search": "The learned potential PET-MAD-S 1.6 proposed the structures: it dropped the atom on up to ten spots of each face (or of one, where they're alike) and put it at 16 random places in the sheet, all within 2.5 Å of the defect's middle, and relaxed 6 ways through, of which 1 had its minima relaxed in DFT. The minima and tops given here were then relaxed in r²SCAN+rVV10, with every atom free and the cell fixed, the tops by a climbing elastic band. The atom was also dropped into the widest channel in r²SCAN+rVV10 itself. The path is the lowest over all those hops, which may be joined through copies by symmetry. Hops that looked far lower than the highest weren't climbed. No path was tried on which the atom stays behind in place of one of the sheet's, so a lower route may exist.", "lab_check": "The barriers are unchecked, as we found no measured one for a metal's passage through a known opening. Against related measurements, mostly on supported sheets or bulk crystals, r²SCAN+rVV10 missed two of our marks. Taking a top under the free atom's energy plus 0.3 eV as passable, it gave 4 of 5 reported outcomes (3 of them inferred with DFT's help), but not the only one that was blocked, Au at bilayer silica. For K on graphene it gave a binding 46% (0.46 eV) stronger, and a height just over 7% lower, than those on graphite, against marks of 25% and 7%. It met our marks on 6 bond lengths in graphene's holes (1.2% off on average; 4 are EXAFS fits of N-doped carbon powders) and on adatoms' sites and magnetism (5 of 6 right, but not Co's site).", "known_errors": "The search can miss a lower path or minimum. A second one, with other random starts and twice the effort, moved 5 of 58 random cases' barriers by over 0.1 eV: one down by 0.4 eV (53%), and four up by 8 to 14%. Another learned potential led DFT to a barrier over 0.1 eV lower in 2 of 27 (by 4 to 5%), and to such a deeper minimum in 1 of 28 (by 7% of its binding). Cells about twice as large moved 10 barriers by 0.05 eV on average (1.5% of their mean, but 45% of the smallest), and their binding energies by up to 7%, though the cases that depend most on the k-mesh weren't among them. In 4 cases VASP, on the same structures, differed by up to 0.02 eV in the barrier (at most 8%) and up to 0.13 eV in the binding energy (29% of that one).", "definitions": "A minimum counts if the guest has pulled none of the sheet's atoms from its place and lies within 3.3 Å of the defect's axis, or else only where no other was found. A landing is the lowest such one that an atom dropped from that side relaxed into, which can lie within the sheet, or at which the proposed paths stopped at over 0.5 Å from the middle on that side, if the way from there has the same top. A barrier is the path's top over that landing, so it leaves out the energy to get away again afterwards. The binding energy is the free atom's and the empty sheet's, less that of the deepest minimum that counts, which needn't lie on the path. A height is over the sheet's middle plane, as that lies about the atom. The solid metal is fcc Pb.", "empty_sheet": {"cell": "C70H4", "unstrained_lattice_constant_A": 2.455, "faces_are_alike": true, "widest_straight_channel_radius_to_the_nuclei_A": 1.35, "buckling_A": 1.16, "cell_moment_muB": {"r²SCAN+rVV10": 0.0, "HSE06+rVV10": 0.0, "rev-vdW-DF2": 0.0, "RPBE": 0.0}, "work_function_of_the_upper_face_eV": 4.27, "about": "This is the lowest form that was found from starts near the plain cut. One whose atoms have hopped to other sites could be lower.", "largest_move_as_the_opening_relaxed_A": 1.48}, "free_atom_moment_muB": {"r²SCAN+rVV10": 2.0, "HSE06+rVV10": 2.0, "rev-vdW-DF2": 2.0, "RPBE": 2.0}, "energies": {"barrier_from_above_eV": {"r²SCAN+rVV10": 3.93, "HSE06+rVV10": 4.01, "rev-vdW-DF2": 3.71, "RPBE": 3.47}, "binding_energy_eV": {"r²SCAN+rVV10": 0.96, "HSE06+rVV10": 1.08, "rev-vdW-DF2": 1.07, "RPBE": 0.24}, "top_over_the_free_atom_eV": {"r²SCAN+rVV10": 3.04, "HSE06+rVV10": 2.95, "rev-vdW-DF2": 2.72, "RPBE": 3.3}, "top_over_the_deepest_minimum_eV": {"r²SCAN+rVV10": 4.0, "HSE06+rVV10": 4.02, "rev-vdW-DF2": 3.8, "RPBE": 3.54}, "deepest_minimum_over_the_solid_metal_eV": {"r²SCAN+rVV10": 2.14}, "top_over_the_solid_metal_eV": {"r²SCAN+rVV10": 6.14}, "deepest_minimum_over_an_adatom_on_the_perfect_sheet_eV": {"r²SCAN+rVV10": -0.49, "HSE06+rVV10": -0.62, "rev-vdW-DF2": -0.6, "RPBE": -0.27}, "top_over_an_adatom_on_the_perfect_sheet_eV": {"r²SCAN+rVV10": 3.51, "HSE06+rVV10": 3.41, "rev-vdW-DF2": 3.19, "RPBE": 3.27}}, "agreement": {"barrier_from_above": "The 4 functionals span 0.54 eV (14% of r²SCAN+rVV10's value), and agree on the sign.", "binding_energy": "The 4 functionals span 0.84 eV (88% of r²SCAN+rVV10's value), and agree on the sign.", "top_over_the_free_atom": "The 4 functionals span 0.58 eV (19% of r²SCAN+rVV10's value), and agree on the sign."}, "rates": {"about": "log₁₀ of the passages a second of an atom at the upper landing, by Arrhenius's law with an assumed, and not calculated, attempt frequency of 10¹³ per second. It leaves out getting away on the far side, and the atom's leaving by easier ways.", "at_100_C": {"r²SCAN+rVV10": -40.1, "HSE06+rVV10": -41.2, "rev-vdW-DF2": -37.1, "RPBE": -33.9, "spread_in_decades": 7.3}, "at_400_C": {"r²SCAN+rVV10": -16.4, "HSE06+rVV10": -17.0, "rev-vdW-DF2": -14.8, "RPBE": -13.0, "spread_in_decades": 4.0}}, "landing_from_above": {"height_A": 2.15, "nearest_neighbours_A": {"C": [2.51, 2.51, 2.57, 2.57]}, "guest_hirshfeld_moment_muB": 0.0, "guest_bader_charge_e": 0.68, "largest_move_of_a_sheet_atom_A": 0.37, "cell_moment_muB": {"r²SCAN+rVV10": 0.0, "HSE06+rVV10": 0.0, "rev-vdW-DF2": 0.0, "RPBE": 0.0}, "work_function_of_the_upper_face_eV": 3.78}, "deepest_minimum": {"height_A": 1.52, "nearest_neighbours_A": {"C": [2.6, 2.6, 2.61, 2.61]}, "guest_hirshfeld_moment_muB": 0.0, "guest_bader_charge_e": 0.85, "largest_move_of_a_sheet_atom_A": 2.24, "cell_moment_muB": {"r²SCAN+rVV10": 0.0, "HSE06+rVV10": 0.0, "rev-vdW-DF2": 0.0, "RPBE": 0.0}, "work_function_of_the_upper_face_eV": 4.03}, "top_of_the_path": {"height_A": -0.0, "nearest_neighbours_A": {"C": [2.3, 2.3, 2.3, 2.3]}, "guest_hirshfeld_moment_muB": 0.0, "guest_bader_charge_e": 1.17, "largest_move_of_a_sheet_atom_A": 1.33, "cell_moment_muB": {"r²SCAN+rVV10": 0.0, "HSE06+rVV10": 0.0, "rev-vdW-DF2": 0.0, "RPBE": 0.0}, "work_function_of_the_upper_face_eV": 3.96, "energy_of_bending_the_sheet_alone_eV": 5.66}, "path": {"about": "From above to below, in r²SCAN+rVV10, without the finer mesh. Energies count from the landing from above, and the images' include the smearing's entropy.", "steps": [{"minimum_eV": 0.0, "height_A": 2.15, "nearest_neighbours_A": {"C": [2.51, 2.51, 2.57, 2.57]}}, {"hop": "not climbed, as it looked far lower than the highest"}, {"minimum_eV": 0.98, "height_A": 1.78, "nearest_neighbours_A": {"C": [2.35, 2.35]}}, {"hop": "climbed", "top_eV": 3.89, "images_height_A": [1.78, 1.71, 1.07, -0.0, -1.05, -1.7, -1.78], "images_eV": [0.98, 1.18, 2.81, 3.89, 2.87, 1.21, 0.98], "images_cell_moment_muB": [0, 0, 0, 0, 0, 0, 0]}, {"minimum_eV": 0.98, "height_A": -1.78, "nearest_neighbours_A": {"C": [2.35, 2.35]}}, {"hop": "not climbed, as it looked far lower than the highest"}, {"minimum_eV": 0.0, "height_A": -2.15, "nearest_neighbours_A": {"C": [2.51, 2.51, 2.57, 2.57]}}], "crosses_this_far_from_the_axis_A": 0.0}, "structures": {"about": "Cartesian positions in Å, from r²SCAN+rVV10, of the guest and of 24 of the sheet's atoms about its way.", "cell": [[14.728, 0.0, 0.0], [-7.364, 12.755, 0.0], [0.0, 0.0, 14.0]], "empty": ["C -1.83 2.49 0.25", "C -0.61 1.87 0.58", "C -1.84 3.91 0.16", "C 0.61 -1.87 -0.58", "C 1.83 -2.49 -0.25", "C 1.92 0.40 0.58", "C 3.07 -0.34 0.25", "C 0.61 2.52 0.52", "C 1.87 1.79 0.52", "C 0.62 3.92 0.30", "C 3.05 -1.76 0.00", "C 4.30 0.36 0.16", "C 3.08 2.50 0.30", "C -3.08 -2.50 -0.30", "C -3.07 0.34 -0.25", "C -1.92 -0.40 -0.58", "C -3.05 1.76 0.00", "C -0.62 -3.92 -0.30", "C -1.87 -1.79 -0.52", "C -0.61 -2.52 -0.52", "H -1.04 0.14 -0.86", "H -0.64 0.83 0.86", "H 1.04 -0.14 0.86", "H 0.64 -0.83 -0.86"], "landing_from_above": ["Pb -0.91 -1.59 1.88", "C -1.81 2.50 0.34", "C -0.58 1.91 0.65", "C -1.83 3.91 0.20", "C 0.56 -1.83 -0.22", "C 1.82 -2.49 -0.05", "C 1.94 0.45 0.64", "C 3.07 -0.32 0.34", "C 0.64 2.56 0.56", "C 1.90 1.84 0.56", "C 0.63 3.94 0.29", "C 3.03 -1.76 0.14", "C 4.30 0.37 0.20", "C 3.10 2.52 0.30", "C -3.12 -2.53 -0.39", "C -3.06 0.33 -0.04", "C -1.86 -0.43 -0.22", "C -3.04 1.75 0.15", "C -0.63 -3.97 -0.40", "C -1.89 -1.84 -0.42", "C -0.64 -2.56 -0.42", "H -1.00 0.11 -0.58", "H -0.57 0.88 0.94", "H 1.05 -0.05 0.93", "H 0.59 -0.81 -0.59"], "deepest_minimum": ["Pb 0.00 0.00 1.12", "C -1.82 2.51 -0.31", "C -0.55 1.92 -0.57", "C -1.83 3.90 -0.02", "C 0.54 -1.91 -0.55", "C 1.82 -2.50 -0.30", "C 1.93 0.49 -0.57", "C 3.08 -0.32 -0.31", "C 0.67 2.59 -0.27", "C 1.91 1.88 -0.27", "C 0.64 3.95 0.08", "C 3.05 -1.76 -0.28", "C 4.30 0.37 -0.02", "C 3.10 2.52 0.08", "C -3.10 -2.52 0.11", "C -3.08 0.32 -0.30", "C -1.93 -0.49 -0.55", "C -3.05 1.76 -0.28", "C -0.64 -3.94 0.10", "C -1.91 -1.87 -0.24", "C -0.67 -2.59 -0.24", "H -1.26 -0.19 -1.34", "H -0.47 1.18 -1.35", "H 1.26 0.18 -1.34", "H 0.47 -1.19 -1.34"], "top_of_the_path": ["Pb 0.00 0.00 0.00", "C -1.84 2.49 0.39", "C -0.67 1.92 1.07", "C -1.84 3.90 0.27", "C 0.67 -1.92 -1.07", "C 1.84 -2.49 -0.39", "C 2.00 0.39 1.07", "C 3.08 -0.35 0.39", "C 0.65 2.57 0.90", "C 1.90 1.85 0.90", "C 0.63 3.94 0.53", "C 3.02 -1.74 0.00", "C 4.30 0.36 0.27", "C 3.09 2.52 0.53", "C -3.09 -2.52 -0.53", "C -3.08 0.35 -0.39", "C -2.00 -0.39 -1.07", "C -3.02 1.74 0.00", "C -0.63 -3.94 -0.53", "C -1.90 -1.85 -0.89", "C -0.65 -2.57 -0.90", "H -1.69 0.05 -2.02", "H -0.88 1.44 2.02", "H 1.69 -0.05 2.02", "H 0.89 -1.44 -2.02"]}, "run_times": ["relaxation with r²SCAN+rVV10 in our DFT code (2 atoms): 4 s on 8 vCPUs (AMD EPYC).", "starting structures, relaxed by the learned potential PET-MAD-S 1.6 (74 atoms): 76 s on 4 vCPUs (AMD EPYC).", "r²SCAN+rVV10 relaxations in our DFT code, with searches for lower electronic states, 19 runs (74 to 75 atoms): 94 to 1,019 s each on 16 vCPUs (AMD EPYC, Intel Xeon).", "a search for resting places and paths, by the learned potential PET-MAD-S 1.6 (75 atoms): 1,273 s on 8 vCPUs (AMD EPYC).", "r²SCAN+rVV10 climbing elastic band in our DFT code, with a search for lower electronic states at its top (75 atoms): 416 s on 16 vCPUs (AMD EPYC).", "single points in our DFT code, with searches for lower electronic states, by r²SCAN+rVV10, rev-vdW-DF2, RPBE, 5 runs (1 to 75 atoms): 259 to 1,698 s each on 16 vCPUs (AMD EPYC, Intel Xeon).", "HSE06+rVV10 single point in our DFT code, started from r²SCAN+rVV10's, with searches for lower electronic states, 3 runs (75 atoms): 34 to 39 s each on one H100.", "single points in our DFT code, with searches for lower electronic states, by r²SCAN+rVV10 (74 atoms): 249 s on 16 vCPUs (AMD EPYC).", "HSE06+rVV10 single point in our DFT code, started from r²SCAN+rVV10's, with searches for lower electronic states, 2 runs (1 to 74 atoms): 31 to 33 s each on one H200.", "r²SCAN+rVV10 relaxation of the solid metal in our DFT code (1 atoms): 18 s on 8 vCPUs (AMD EPYC)."]}